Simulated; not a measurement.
{"title": "The residual resistivity of Ru (hcp) with Ag on sites of Ru, 3.1 for each 100 of all its sites", "composition, at.%": {"Ru": 96.9, "Ag": 3.1}, "the perfect crystal": "Ru (hcp), P6_3/mmc (194)", "series": ["The residual resistivity of Ru (hcp) with Ag on sites of Ru", "The residual resistivity of Ru (hcp) with defects, about 3 for each 100 of all the crystal's sites", "The residual resistivity of metals with Ag on sites of the host, about 3 for each 100 of all the crystal's sites"], "method": "The Kubo–Greenwood formula, summed by our own script on the levels and velocities of plane-wave PAW DFT in VASP 6.6.1, in r²SCAN, PBEsol and LDA, all on structures that PBEsol relaxed at 400 eV on 2×2×2 k-points. Each method has one self-consistent run on each cell, on 8 other inequivalent k-points, at 400 eV, with a Gaussian smearing of 0.1 eV and the PBE PAW datasets Ru and Ag. The runs have no spin, and no moments were tried. A periodic cell conducts perfectly by itself, so each one's conductivity, as a mean over directions, was summed with an added scattering rate η of 0.1 to 0.5 eV (a Lorentzian's half width), and fitted to 1/(ρ + aη) + cη. The result is the cells' mean ρ, and the extrapolation is our own. The atoms are at rest, so it leaves out phonons, as well as grain boundaries, surfaces, spin–orbit coupling and localisation beyond the cell.", "structures found by": "Three supercells of different shapes each had 192 Ru sites. In each, 6 random Ru atoms were replaced by Ag. Each cell was shaken and relaxed on the learned potential PET-MAD, and PBEsol then relaxed its atoms and its cell. The disorder is frozen in, and wasn't annealed. We didn't calculate whether the crystal would hold so much, or would hold it in this form, so a real film may instead have other defects, clusters or a second phase.", "our tests": "We compared about 680 of our results with about 3 defects for each 100 sites, in PBEsol, with the dilute limit by another method and program, which they needn't match exactly. In hosts with ample carriers, about 530 defects with no spin gave a median of 0.99 times that limit, with four fifths between 0.78 and 1.22 times, and all between 0.3 and 2.5. Another 70 weak scatterers, whose limit is under 5 µΩ·cm, gave 0.8 to 2.3 times, and 34 that were run with spin 0.2 to 1.9. In semimetals and other hosts with few carriers, 46 gave 0.1 to 3.3 times. That leaves out the cases that we call unresolved and ten whose guests lay in another place, and no larger amount was compared. The functionals share these errors, so their spread is no bound on them.", "lab check": "This method narrowly passed its lab check on crystals. r²SCAN (or PBEsol, for three with moments) was off by a factor of 1.32 on average, where our limit for passing is 1.35, against the measured residual resistivities of 21 crystals with 2 to 26% of vacancies or solutes. It gave 0.6 to 1.3 times the measured value, but 3.5 times for one nitride whose perfect crystal is unstable. It put in the right order all ten pairs that differ only in amount, and whose measured values differ by over 20%. None had interstitials or exchanged atoms, and none was of NiAl, TiN, Ru, Mo, Rh or Ir.", "results": {"r²SCAN": {"the residual resistivity, in µΩ·cm": 12.2, "the same from each cell alone, µΩ·cm": [10.3, 13.6, 12.9], "the same from η of 0.2 to 0.6 eV, µΩ·cm": 13.2, "the same for the perfect crystal, which should give zero, µΩ·cm": 0.3, "states at the Fermi level, per eV and atom": 0.82, "the perfect crystal's states there": 0.83}, "PBEsol": {"the residual resistivity, in µΩ·cm": 12.0, "the same from each cell alone, µΩ·cm": [9.8, 13.3, 13.0], "the same from η of 0.2 to 0.6 eV, µΩ·cm": 13.0, "the same for the perfect crystal, which should give zero, µΩ·cm": 0.3, "states at the Fermi level, per eV and atom": 0.85, "the perfect crystal's states there": 0.85}, "LDA": {"the residual resistivity, in µΩ·cm": 12.0, "the same from each cell alone, µΩ·cm": [9.9, 13.3, 12.7], "the same from η of 0.2 to 0.6 eV, µΩ·cm": 12.9, "the same for the perfect crystal, which should give zero, µΩ·cm": 0.3, "states at the Fermi level, per eV and atom": 0.85, "the perfect crystal's states there": 0.86}}, "the methods' range, as % of their mean": 2, "the resistivity over the number of defects for each 100 of all the sites, µΩ·cm": {"r²SCAN": 3.9, "PBEsol": 3.8, "LDA": 3.8}, "each element's rough share of the states at the Fermi level within the atoms' spheres, in r²SCAN, %": {"Ru": 99, "Ag": 1}, "the relaxed cells, in PBEsol": {"density, g/cm³": 12.6, "the perfect crystal's density, g/cm³": 12.7, "swelling over the perfect crystal with as many sites, % by volume (unsure by 0.5 points or more)": 0.6, "the largest principal strain of any cell against the perfect crystal, at equal volumes, % (unsure by up to 2 points)": 0.2, "rms move of the atoms from their sites, Å": 0.03, "shortest and typical distance from an atom of the first element to the nearest of the second, Å": {"Ag–Ag": [2.65, 3.71], "Ag–Ru": [2.67, 2.68], "Ru–Ru": [2.54, 2.6]}}, "the first cell": {"vectors, Å": [[5.379, -9.317, -8.503], [10.757, 0.001, 8.502], [-5.38, -9.317, 8.503]], "atoms, Å": [["Ru", 1.35, -14.75, 1.06], ["Ru", 2.7, -15.53, 3.17], ["Ru", 0.0, -12.43, 1.05], ["Ru", 1.34, -13.19, 3.19], ["Ru", 0.01, -12.42, 5.29], ["Ru", 1.33, -13.2, 7.43], ["Ru", -1.34, -10.1, 5.31], ["Ru", -0.01, -10.87, 7.44], ["Ru", -2.7, -7.76, 5.31], ["Ru", -1.35, -8.55, 7.44], ["Ru", 2.69, -17.07, 1.05], ["Ru", 4.01, -17.83, 3.18], ["Ru", 4.03, -14.75, 5.31], ["Ru", 5.38, -15.53, 7.43], ["Ru", 2.68, -12.41, 1.07], ["Ru", 4.03, -13.2, 3.19], ["Ru", 2.69, -12.42, 5.32], ["Ru", 4.03, -13.21, 7.43], ["Ru", 1.36, -10.13, 1.07], ["Ru", 2.69, -10.87, 3.19], ["Ru", 1.35, -10.1, 5.32], ["Ru", 2.7, -10.87, 7.43], ["Ru", 1.36, -10.08, 9.51], ["Ru", 2.73, -10.84, 11.63], ["Ru", 1.36, -8.56, 3.24], ["Ru", -0.01, -7.76, 5.32], ["Ru", 1.35, -8.54, 7.43], ["Ru", 0.0, -7.77, 9.56], ["Ru", 1.37, -8.5, 11.68], ["Ru", -1.34, -5.42, 5.32], ["Ru", 0.0, -6.21, 7.45], ["Ru", 4.04, -14.76, 1.06], ["Ru", 5.38, -15.52, 3.19], ["Ru", 2.69, -12.42, -3.19], ["Ru", 4.03, -13.2, -1.05], ["Ru", 6.73, -14.75, 5.31], ["Ru", 8.07, -15.52, 7.43], ["Ru", 5.38, -12.44, 1.08], ["Ru", 6.73, -13.2, 3.19], ["Ru", 5.38, -12.42, 5.31], ["Ru", 6.73, -13.2, 7.44], ["Ru", 5.38, -12.42, 9.55], ["Ru", 6.73, -13.2, 11.68], ["Ru", 3.99, -10.09, -3.18], ["Ru", 5.34, -10.93, -1.0], ["Ru", 4.03, -10.09, 1.07], ["Ru", 5.38, -10.88, 3.2], ["Ru", 4.03, -10.1, 5.31], ["Ru", 5.38, -10.87, 7.45], ["Ru", 4.04, -10.09, 9.55], ["Ru", 5.36, -10.86, 11.68], ["Ru", 2.69, -7.76, -3.21], ["Ru", 3.98, -8.53, -1.08], ["Ru", 2.73, -7.77, 1.08], ["Ru", 4.04, -8.55, 3.21], ["Ru", 2.69, -7.77, 5.32], ["Ru", 4.04, -8.54, 7.44], ["Ru", 2.69, -7.76, 9.56], ["Ru", 4.03, -8.53, 11.68], ["Ru", 8.08, -17.08, 5.32], ["Ru", 9.42, -17.86, 7.45], ["Ru", 1.36, -5.42, 1.11], ["Ru", 2.69, -6.21, 3.19], ["Ru", 1.34, -5.44, 5.33], ["Ru", 2.69, -6.22, 7.45], ["Ru", 6.73, -14.75, 1.06], ["Ru", 8.06, -15.54, 3.19], ["Ru", -0.02, -3.1, 1.11], ["Ru", 1.34, -3.87, 3.2], ["Ru", 5.35, -12.46, -3.18], ["Ru", 6.72, -13.19, -1.07], ["Ru", 9.41, -14.75, 9.56], ["Ru", -0.01, -15.51, 3.17], ["Ru", 8.07, -12.42, 5.32], ["Ru", 9.41, -13.2, 7.43], ["Ru", 8.07, -12.41, 9.56], ["Ru", -1.34, -13.2, 3.18], ["Ru", 6.73, -10.12, 1.11], ["Ru", 8.07, -10.88, 3.21], ["Ru", 6.72, -10.1, 5.31], ["Ru", 8.06, -10.88, 7.43], ["Ru", 6.72, -10.1, 9.57], ["Ru", 8.07, -10.86, 11.68], ["Ru", 6.72, -10.09, 13.82], ["Ru", -2.67, -10.83, 7.43], ["Ru", 5.34, -7.71, -3.25], ["Ru", 5.34, -7.76, 1.13], ["Ru", 6.72, -8.54, 3.18], ["Ru", 5.39, -7.76, 5.32], ["Ru", 6.72, -8.54, 7.43], ["Ru", 5.4, -7.77, 9.57], ["Ru", 6.72, -8.54, 11.69], ["Ru", 5.37, -7.77, 13.81], ["Ru", -4.04, -8.54, 7.45], ["Ru", 4.03, -5.44, -3.2], ["Ru", 5.36, -6.18, -1.07], ["Ru", 4.03, -5.44, 1.06], ["Ru", 5.37, -6.21, 3.2], ["Ru", 4.03, -5.43, 5.32], ["Ru", 5.37, -6.22, 7.45], ["Ru", 4.03, -5.44, 9.57], ["Ru", 5.38, -6.21, 11.7], ["Ru", 9.41, -14.75, 5.31], ["Ru", 10.76, -15.52, 7.43], ["Ru", -2.69, -12.4, 5.26], ["Ru", 4.08, -3.89, -1.09], ["Ru", 2.7, -3.11, 1.12], ["Ru", 4.02, -3.92, 3.19], ["Ru", 2.73, -3.15, 5.32], ["Ru", 4.02, -3.89, 7.47], ["Ru", 8.07, -12.43, 1.08], ["Ru", 9.42, -13.2, 3.19], ["Ru", 1.34, -0.78, 1.06], ["Ru", 2.67, -1.55, 3.14], ["Ru", 8.1, -10.91, -1.0], ["Ru", -0.01, -17.07, 1.05], ["Ru", 6.73, -8.52, -5.36], ["Ru", 10.76, -12.42, 5.32], ["Ru", 1.34, -13.2, -1.06], ["Ru", 9.42, -10.09, 1.06], ["Ru", 10.76, -10.87, 3.19], ["Ru", 9.41, -10.1, 5.31], ["Ru", 10.75, -10.86, 7.44], ["Ru", 9.39, -10.13, 9.55], ["Ru", 0.0, -10.86, 3.19], ["Ru", 8.1, -7.71, -3.24], ["Ru", 9.45, -8.54, -1.06], ["Ru", 8.1, -7.75, 1.12], ["Ru", 9.42, -8.55, 3.2], ["Ru", 8.06, -7.77, 5.3], ["Ru", 9.4, -8.54, 7.39], ["Ru", 8.03, -7.77, 9.57], ["Ru", -1.36, -8.55, 3.24], ["Ru", 1.34, -14.75, 5.31], ["Ru", 8.1, -6.17, -1.06], ["Ru", 6.72, -5.46, 1.04], ["Ru", 8.06, -6.19, 3.2], ["Ru", 6.7, -5.48, 5.32], ["Ru", 8.07, -6.21, 7.44], ["Ru", 6.72, -5.44, 9.58], ["Ru", 8.07, -6.21, 11.69], ["Ru", 12.11, -14.75, 5.32], ["Ru", 2.69, -15.53, -1.07], ["Ru", 5.38, -3.12, 1.01], ["Ru", 6.73, -3.94, 3.13], ["Ru", 5.33, -3.13, 5.38], ["Ru", 6.73, -3.9, 7.5], ["Ru", 10.75, -12.42, 1.08], ["Ru", 12.1, -13.2, 3.2], ["Ru", -1.35, -10.08, 9.52], ["Ru", 9.44, -10.08, -3.13], ["Ru", 10.77, -10.87, -1.05], ["Ru", 12.12, -10.11, 5.31], ["Ru", 2.68, -10.87, -1.06], ["Ru", 10.76, -7.76, 1.07], ["Ru", 12.1, -8.54, 3.19], ["Ru", 10.75, -7.76, 5.31], ["Ru", 1.37, -8.55, -1.12], ["Ru", 9.42, -5.44, 1.06], ["Ru", 10.76, -6.22, 3.17], ["Ru", 9.43, -5.46, 5.31], ["Ru", 10.74, -6.23, 7.39], ["Ru", 9.4, -5.4, 9.57], ["Ru", 0.0, -6.2, 3.25], ["Ru", 2.69, -12.43, 9.57], ["Ru", 9.43, -3.89, 3.13], ["Ru", 9.38, -3.88, 7.48], ["Ru", 8.07, -3.11, 9.57], ["Ru", -1.35, -3.88, 3.2], ["Ru", 6.71, -0.72, 5.37], ["Ru", 8.07, -1.53, 7.5], ["Ru", 12.1, -10.08, 1.07], ["Ru", 13.44, -10.87, 3.19], ["Ru", 5.39, -17.09, 5.3], ["Ru", 12.09, -8.52, -1.05], ["Ru", 13.45, -7.76, 1.06], ["Ru", 4.03, -8.54, -5.32], ["Ru", 6.72, -14.75, 9.55], ["Ru", 13.45, -6.21, 3.18], ["Ru", 12.1, -5.45, 5.25], ["Ru", 2.71, -6.25, -1.06], ["Ru", 10.78, -3.09, 5.26], ["Ru", 4.06, -10.05, 13.81], ["Ru", 10.73, -1.51, 7.43], ["Ru", 14.79, -10.08, 1.07], ["Ru", 5.37, -10.87, -5.37], ["Ag", 0.0, -7.77, 1.07], ["Ag", 6.72, -8.53, -1.05], ["Ag", 6.72, -10.1, -3.19], ["Ag", 5.4, -1.56, 3.19], ["Ag", 8.05, -3.09, 5.3], ["Ag", 1.35, -3.88, -1.06]]}, "run_times": ["relaxations with the learned potential PET-MAD, and not DFT, 4 runs (192 atoms): 29 to 36 s each on 4 vCPUs (AMD EPYC).", "PBEsol relaxation, in VASP, 4 runs (192 atoms): 1,174 to 2,001 s each on 32 vCPUs (AMD EPYC).", "r²SCAN single point with optical matrix elements, in VASP, 6 runs (192 atoms): 1,785 to 3,674 s each on 32 vCPUs (AMD EPYC, Intel Xeon).", "PBEsol single point with optical matrix elements, in VASP, 6 runs (192 atoms): 1,512 to 3,778 s each on 32 vCPUs (AMD EPYC, Intel Xeon).", "LDA single point with optical matrix elements, in VASP, 6 runs (192 atoms): 1,938 to 3,692 s each on 32 vCPUs (AMD EPYC, Intel Xeon)."]}